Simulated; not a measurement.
{"film": "amorphous La₂O₃", "guest": "Cd", "method": "Plane-wave PAW DFT in our DFT code, at Γ, in fixed periodic cells with one added atom of the guest. Many starts were proposed by a learned potential, and r²SCAN found every structure here, with a cutoff of 330 eV, coarse grids and a held total spin. Energies are single points at those structures, with a free spin and the program's search for lower electronic states, in r²SCAN, r²SCAN+rVV10 and PBEsol at 570 eV, and in HSE06 and DD-PBE0 at 510 eV. (The cutoffs are smooth, and the program's warnings quote their upper ends, 10% higher.) Another method may prefer another site, spin or path than r²SCAN's. DD-PBE0 is PBE0 with 1/ε∞ of exact exchange, here 0.24. A full shell with a wide gap was tested for a magnetic state only in r²SCAN. There is no spin–orbit coupling, and no thermal or zero-point term. A cell's highest filled and lowest empty Kohn–Sham levels are given where they lie at the guest, shifted for its images, which can put them outside the gap.", "cells": "The film is modelled by 6 periodic cells, with no surface, which were chosen from 9 for a low energy and a wide gap. First the learned potential PET-MAD-S 1.6 quenched them from the melt at a median rate of about 400 K/ps, with springs to keep hot anions from pairing. r²SCAN, in an earlier build of our DFT code, then aged each by keeping whichever of over 100 local disturbances lowered it, and r²SCAN+rVV10 relaxed it to zero stress. This record uses 2 of them. Cell 2 is left out, as its film partly crystallised during the searches.", "check_against_measurements": "We found no measured energy of solution or charge level to check these against. Ten ions' bonds in silica, two silicate glasses and As₂Se₃ were a mean of 3.7% from those in X-ray absorption, and mostly too long, which missed our mark of 3%. The measured ions have compensating charges nearby, which these lack, and six are in a glass of another composition.", "known_errors": "Cells scatter by a median 0.14 eV, and in 10 trials another seed's first search moved the stablest energy by a mean of 0.15 eV (each about 6% of a typical one), and at worst by 0.65 eV. In cells four times as large, 9 energies at charge +1 moved by a mean of 0.02 eV (about 1%), 16 at +2 by 0.10 eV (2%), and 10 at higher charges by 0.25 eV (5%), and at worst by 0.53 eV. About a tenth of charged sites have a potential that is centred away from the guest, and can be further off. VASP's r²SCAN, at the same structures, differed from 21 energies of solution by a mean of 0.04 eV (1.5%). A search twice as hard found a site over 0.1 eV lower for 16 of 81 charges, and ended that much higher for 3. Real films have rarer and deeper sites, and other defects, than a few small cells do, and their density may differ.", "film_alone": {"atoms_in_a_cell": {"La": 42, "O": 63}, "density_g_per_cm3": 6.2, "r²SCAN_permittivity_at_Γ_as_a_median_of_three_cells": {"static": 26.45, "optical": 4.24}, "gap_at_Γ_eV": {"r²SCAN": 3.77, "r²SCAN+rVV10": 3.68, "PBEsol": 3.3, "HSE06": 4.79, "DD-PBE0": 5.44}}, "definitions": "An energy of solution is that of moving one atom from its own crystal (hcp Cd, relaxed in each semilocal method on a dense mesh), or from the vacuum, to the lowest site found in a cell. Any electrons go to or from the middle of that method's gap. A real contact sets another Fermi level, and each eV higher adds the charge × 1 eV, so a negative energy needn't mean that the metal dissolves. A charge is the whole cell's, and needn't be the guest's oxidation state. Its images are corrected by Kumagai and Oba's scheme. Charges from 0 to +2 were tried. A learned potential relaxed over 100 starts in a cell, in its voids and its bonds, and at each charge r²SCAN relaxed the lowest few and some others. In cell 2 r²SCAN also started from low sites found there for In, Bi and Sb. In cell 3 r²SCAN also started from low sites found there for Mo, Pt and Cu. The guest replaces no atom, so a slow reaction with the film could end lower. A charge has values only if r²SCAN leaves no loose electron, hole or spin in the film in at least half of the cells, though the film's own bonds may take up or give a pair of electrons. A level under 0 or over the gap lies in a band. Two of the film's atoms count as bonded up to 0.33 Å over their covalent radii's sum, unless both are Si, Ge, B or P and they share two or more N, O or C neighbours. A bond is listed as broken or made only if their distance also changes by over 0.5 Å, and a metal's contacts with metals, Si or Ge aren't listed.", "stablest_charge_at_mid-gap": {"r²SCAN": "+2", "r²SCAN+rVV10": "+2", "PBEsol": "+2", "HSE06": "+2", "DD-PBE0": "+2"}, "its_mean_energy_of_solution_eV": {"from_its_crystal": {"r²SCAN": 0.35, "r²SCAN+rVV10": 0.1, "PBEsol": 0.32}, "from_the_free_atom": {"r²SCAN": -0.72, "r²SCAN+rVV10": -1.23, "PBEsol": -0.88, "HSE06": -0.76, "DD-PBE0": -0.78}}, "mean_charge_levels_over_the_valence_edge_eV": {"r²SCAN": {"+2/0": 2.27}, "r²SCAN+rVV10": {"+2/0": 2.25}, "PBEsol": {"+2/0": 1.98}, "HSE06": {"+2/0": 3.03}, "DD-PBE0": {"+2/0": 3.35}}, "methods_agree_on": {"the_stablest_charge": true, "the_sign_from_its_crystal": true, "the_sign_from_the_free_atom": true}, "by_charge": {"0": {"mean_from_its_crystal_eV": {"r²SCAN": 1.11, "r²SCAN+rVV10": 0.92, "PBEsol": 0.97}, "mean_from_the_free_atom_eV": {"r²SCAN": 0.04, "r²SCAN+rVV10": -0.41, "PBEsol": -0.22, "HSE06": 0.5, "DD-PBE0": 0.49}, "r²SCAN_lowest_sites": {"cell 1": {"from_its_crystal_eV": 1.06, "film's_bonds_changed": {"broken": {"La–O": 4}, "made": {"La–O": 5}}, "neighbours_Å": "O 2.16, O 2.27, La 3.27, La 3.38, La 3.39, La 3.67", "guest's_Bader_charge_e": 0.06, "cell's_moment_μB": 0, "highest_filled_level": {"over_the_film's_valence_edge_eV": 1.06, "share_on_the_guest": 0.42}, "lowest_empty_level": {"over_the_film's_valence_edge_eV": 3.52, "share_on_the_guest": 0.25}, "atoms_within_3.6_Å_of_the_guest_xyz": "O -0.13 -2.14 0.32; O -2.18 0.29 0.56; O 1.12 -1.34 -2.69; La -1.71 2.71 -0.38; La 2.02 0.37 2.54; La -0.38 0.53 -3.32; La 2.99 -0.99 -1.26; O -1.88 -1.33 -2.53; O 3.46 0.73 0.27"}, "cell 3": {"from_its_crystal_eV": 1.17, "film's_bonds_changed": "none", "neighbours_Å": "O 2.26, La 3.18, La 3.29", "guest's_Bader_charge_e": 0.06, "cell's_moment_μB": 0, "highest_filled_level": {"over_the_film's_valence_edge_eV": 1.19, "share_on_the_guest": 0.43}, "atoms_within_3.6_Å_of_the_guest_xyz": "O 0.56 -1.33 1.74; O -2.01 -1.53 -1.65; O -1.76 2.46 -0.30; La 2.62 1.04 -1.46; O 1.92 2.58 0.26; La -2.34 0.87 -2.15; O 1.76 -0.72 -2.85; O -0.99 2.03 2.71; La 0.05 -2.45 -2.55; O -2.78 -0.51 2.15; La -0.79 -0.44 3.44"}}}, "+1": {"mean_from_its_crystal_eV": {"r²SCAN": 1.24, "r²SCAN+rVV10": 0.98, "PBEsol": 1.27}, "mean_from_the_free_atom_eV": {"r²SCAN": 0.17, "r²SCAN+rVV10": -0.35, "PBEsol": 0.08, "HSE06": 0.54, "DD-PBE0": 0.51}, "r²SCAN_lowest_sites": {"cell 1": {"from_its_crystal_eV": 1.49, "charge_correction_in_that_eV": 0.08, "film's_bonds_changed": {"broken": {"La–O": 4}, "made": {"La–O": 1}}, "neighbours_Å": "O 2.09, O 2.16, O 2.56, La 3.14, La 3.23", "guest's_Bader_charge_e": 0.6, "cell's_moment_μB": 1.0, "guest's_Hirshfeld_moment_μB": 0.35, "highest_filled_level": {"over_the_film's_valence_edge_eV": 1.41, "share_on_the_guest": 0.38}, "lowest_empty_level": {"over_the_film's_valence_edge_eV": 2.42, "share_on_the_guest": 0.36}, "atoms_within_3.6_Å_of_the_guest_xyz": "O 1.32 -1.36 0.88; O -2.02 -0.16 0.77; O 0.55 2.33 0.91; O 1.21 -1.37 -2.53; La -1.59 2.69 -0.33; La -0.32 0.42 -3.19; La 2.06 0.20 2.68; La 3.02 -1.18 -0.98; O -1.82 -1.49 -2.46; O -2.26 1.56 -2.22; La 2.42 2.52 -0.59; O 1.19 2.22 -2.52"}, "cell 3": {"from_its_crystal_eV": 0.98, "charge_correction_in_that_eV": 0.02, "film's_bonds_changed": {"broken": {"La–O": 5}, "made": {"La–O": 10}}, "neighbours_Å": "O 2.23, O 2.28, O 2.34, O 2.64, La 3.42", "guest's_Bader_charge_e": 0.58, "cell's_moment_μB": 1.0, "guest's_Hirshfeld_moment_μB": 0.34, "highest_filled_level": {"over_the_film's_valence_edge_eV": 1.52, "share_on_the_guest": 0.38}, "lowest_empty_level": {"over_the_film's_valence_edge_eV": 2.56, "share_on_the_guest": 0.37}, "atoms_within_3.6_Å_of_the_guest_xyz": "O 0.32 -2.20 0.06; O 1.34 0.59 1.74; O 1.55 -0.15 -1.75; O -1.48 -0.63 -2.09; La -0.17 1.46 -2.87; O 1.15 2.78 -1.17; La 0.25 -1.92 2.61; La 2.91 1.47 -0.20; La -2.33 -2.29 -0.40; La -3.12 1.40 -0.16; O -1.89 -2.23 1.84; La 2.96 -1.94 -0.29; O -1.82 2.52 -1.72"}}}, "+2": {"mean_from_its_crystal_eV": {"r²SCAN": 0.35, "r²SCAN+rVV10": 0.1, "PBEsol": 0.32}, "mean_from_the_free_atom_eV": {"r²SCAN": -0.72, "r²SCAN+rVV10": -1.23, "PBEsol": -0.88, "HSE06": -0.76, "DD-PBE0": -0.78}, "r²SCAN_lowest_sites": {"cell 1": {"from_its_crystal_eV": 0.45, "charge_correction_in_that_eV": 0.13, "film's_bonds_changed": {"broken": {"La–O": 20}, "made": {"La–O": 15}}, "neighbours_Å": "O 2.10, O 2.12, O 2.19, O 2.25", "guest's_Bader_charge_e": 1.12, "cell's_moment_μB": 0, "atoms_within_3.6_Å_of_the_guest_xyz": "O -1.91 -0.66 0.55; O 1.42 -1.35 0.80; O 1.18 0.79 -1.67; O 0.48 1.99 0.93; La -1.49 2.75 -0.72; O -2.13 1.12 -2.25; La -0.31 -0.10 -3.29; La 2.85 -1.21 -1.23; La 1.96 0.04 2.74; La -2.27 0.48 2.62; La 2.49 2.47 -0.50"}, "cell 3": {"from_its_crystal_eV": 0.25, "charge_correction_in_that_eV": 0.18, "film's_bonds_changed": {"broken": {"La–O": 1}, "made": {"La–O": 1}}, "neighbours_Å": "O 2.12, O 2.20, O 2.23, O 2.26, La 3.18", "guest's_Bader_charge_e": 1.13, "cell's_moment_μB": 0, "atoms_within_3.6_Å_of_the_guest_xyz": "O -0.14 -0.43 2.08; O -0.03 1.89 -1.12; O 0.35 -1.10 -1.91; O -2.13 -0.58 -0.49; La -2.18 2.25 0.53; La 1.65 -2.72 -0.90; O 2.96 -1.52 0.89; O 0.27 -3.31 0.95; La -1.91 -0.33 -2.90; La -1.93 -2.87 0.46; La 1.57 0.56 -3.09; O 2.36 2.01 1.70"}}}}, "run_times": ["the guest's starting places, by geometry alone, 2 runs: 6 to 7 s each on 4 vCPUs (AMD EPYC 9755).", "relaxations with a learned potential, and not DFT, 12 runs (106 atoms): 4 to 15 s each on one shared H100.", "relaxations at each charge, in r²SCAN at the searches' cutoff, in our DFT code, 2 runs (106 atoms): 112 to 116 s each on one H100.", "relaxations at each charge, in r²SCAN at the searches' cutoff, in our DFT code, 4 runs (106 atoms): 673 to 1,379 s each on 4 vCPUs (AMD EPYC 9755).", "single points in r²SCAN, then r²SCAN+rVV10, then PBEsol, with the search for lower states, in our DFT code, 8 runs (105 to 106 atoms): 85 to 918 s each on 8 vCPUs (AMD EPYC, AMD EPYC 9755).", "single points in HSE06, then DD-PBE0, with the search for lower states, in our DFT code, 2 runs (105 atoms): 14 to 15 s each on one H200.", "relaxations of the film with the guest taken out, in r²SCAN at the searches' cutoff, in our DFT code, 2 runs (105 atoms): 860 to 1,842 s each on 4 vCPUs (AMD EPYC 9755).", "single points in r²SCAN, with the search for lower states, in our DFT code, 2 runs (105 atoms): 102 to 216 s each on 8 vCPUs (AMD EPYC 9755).", "single points in HSE06, then DD-PBE0, with the search for lower states, in our DFT code, 6 runs (106 atoms): 18 to 48 s each on one H100.", "the free atom in r²SCAN, in our DFT code (1 atoms): 21 s on 8 vCPUs (AMD EPYC).", "the free atom in r²SCAN+rVV10, in our DFT code (1 atoms): 33 s on 8 vCPUs (AMD EPYC).", "the free atom in PBEsol, in our DFT code (1 atoms): 8 s on 8 vCPUs (AMD EPYC).", "the free atom in HSE06, in our DFT code (1 atoms): 29 s on 8 vCPUs (AMD EPYC).", "the free atom in DD-PBE0, in our DFT code (1 atoms): 35 s on 8 vCPUs (AMD EPYC).", "the guest's own crystal, relaxed in r²SCAN, in our DFT code (2 atoms): 21 s on 8 vCPUs (AMD EPYC).", "the guest's own crystal, relaxed in r²SCAN+rVV10, in our DFT code (2 atoms): 26 s on 8 vCPUs (AMD EPYC).", "the guest's own crystal, relaxed in PBEsol, in our DFT code (2 atoms): 16 s on 8 vCPUs (AMD EPYC)."]}